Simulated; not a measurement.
{"formula": "Nb6MnGa2", "space_group": "P-62m", "property": "magnetic ordering temperature, exchange couplings and magnons", "method": {"name": "r²SCAN linear response, with a classical Monte Carlo", "program": "The DFT code and UppASD 6.0.2"}, "notes": ["The spins are turned slightly, with all the electrons free to relax, and the energy is mapped on E = −Σ J e·e over pairs of unit vectors, so a positive J favours parallel spins.", "The response is on a k-mesh of 735 points, with 102 empty bands and a smearing of 0.1 eV.", "The Curie–Weiss temperature is much rougher than an ordering temperature, and can have the wrong sign where couplings compete.", "A coupling's neighbours are the number of such pairs that an atom of its first site has, on average.", "An element's sites are numbered as they come in the structure.", "The remaining notes are on the crystal's structure and ground state.", "r²SCAN can give a metal moments that are too large, or that the real one lacks, and can choose the wrong order."], "caution": "Some of these results are doubtful; see the notes after them.", "structure": {"cell": {"a": 7.235, "c": 3.327}, "sites": [["Nb", "3f", 0.4134, 0, 0], ["Nb", "3g", 0.7444, 0, 0.5], ["Mn", "1a", 0, 0, 0], ["Ga", "2d", "1/3", "2/3", 0.5]], "relaxed_in": "r²SCAN", "starting_structure": "a calculated one from the Alexandria database"}, "values": {"curie_temperature_K": 137, "mean_field_temperature_K": 240, "curie_weiss_temperature_K": 240, "model_keeps_the_order": true, "magnon_bandwidth_meV": 171, "mean_spins_within_spheres_μB": {"Mn": 1.3}, "chief_couplings": [{"pair": "Mn–Mn", "distance_Å": 3.33, "neighbours": 2, "J_meV": 22.6}, {"pair": "Mn–Mn", "distance_Å": 6.65, "neighbours": 2, "J_meV": 2.7}, {"pair": "Mn–Mn", "distance_Å": 7.96, "neighbours": 12, "J_meV": 0.9}, {"pair": "Mn–Mn", "distance_Å": 13.31, "neighbours": 2, "J_meV": 1.4}]}, "ground_state": {"method": "r²SCAN", "program": "dft", "energy_above_hull_meV_per_atom": 68, "magnetic_order": "ferromagnetic"}, "notes_on_the_results": {"notes": ["In this calculation it is a metal. The moment on Nb2 (0.17 μB) counts as induced, and not as a spin.", "All of one atom's couplings add up to: Mn +62.2 meV. The model fades them out between 7 and 14 Å, and each sum is of the faded ones, though the chief couplings are given whole.", "In the model this order is stable against every small turn, so no spiral, canting or other order lies lower.", "The magnons are from linear spin-wave theory without anisotropy, and the stiffness D of ħω = Dq² is 739 meV Å², the geometric mean of three principal values that run from 480 to 1800. That is an exchange stiffness A of 1.2 pJ/m. The stiffness is for the crystal's own net moment, which is 0.45 times the sum of the model's spins. With the two so far apart, neither stiffness is given as a value. The higher magnons would be broadened by the electrons' spin flips."]}, "run_times": {"this_property": ["r²SCAN single point (9 atoms, 128 k-points, spin-polarised, light settings): 10 s on 4 vCPUs (AMD EPYC).", "r²SCAN single point with exchange couplings (9 atoms, 735 k-points, spin-polarised): 6.0 min on 16 vCPUs (AMD EPYC).", "UppASD, classical Heisenberg Monte Carlo temperature scan with the model's ground state and spin waves (1 spin and 34 couplings per cell, supercells of some thousands of spins): 24 s on 16 vCPUs (AMD EPYC).", "Together these used 1.7 vCPU-hours."]}}